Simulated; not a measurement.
{"formula": "CoRh4Zn2Sn", "space_group": "P4/mmm", "property": "Bader charges", "method": {"name": "r²SCAN, with Bader's analysis of the density", "program": "our DFT code", "known_error": "In our tests on over 100 crystals, our DFT code's and VASP's mean charges of an element differed by 0.01 e in the median, and by about 0.3 e at most, in perchlorates, where our DFT code's match a calculation with all the electrons."}, "notes": ["A Bader charge is not an oxidation state: in a salt it's usually smaller, and in an alloy it also counts how the atoms share the space.", "Our own script averages the atoms' charges, and gives any maximum of the density on a bond between two like atoms of a non-metal or metalloid to those atoms.", "Electrons between the atoms, as in an electride, count as an atom's unless the density has a maximum there.", "The values leave out spin–orbit coupling.", "The remaining notes are on the crystal's structure and ground state.", "r²SCAN puts the magnetic metals Cr, Fe and Co too low in energy beside many of their compounds, so one that has been made can seem unstable, most of all where that element is among its competing phases.", "r²SCAN can give a metal moments that are too large, or that the real one lacks, and can choose the wrong order."], "structure": {"cell": {"a": 4.305, "c": 6.042}, "sites": [["Co", "1a", 0, 0, 0], ["Rh", "4i", 0, 0.5, 0.2421], ["Zn", "1b", 0, 0, 0.5], ["Zn", "1c", 0.5, 0.5, 0], ["Sn", "1d", 0.5, 0.5, 0.5]], "relaxed_in": "r²SCAN", "starting_structure": "a calculated one from the Open Quantum Materials Database"}, "values": {"mean_charges_e": {"Co": 0.5, "Rh": -0.57, "Zn": 0.47, "Sn": 0.81}, "mean_basin_volumes_Å3": {"Co": 10.8, "Rh": 16.4, "Zn": 10.6, "Sn": 14.2}}, "ground_state": {"method": "r²SCAN", "program": "our DFT code", "energy_above_hull_meV_per_atom": 53, "magnetic_order": "ferromagnetic"}, "run_times": {"this_property": ["Our DFT code, r²SCAN single point with Bader charges (8 atoms, 784 k-points, spin-polarised): 2.5 min on 4 vCPUs (Intel Xeon)."]}}